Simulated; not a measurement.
{"film": "Ni", "face": "Ni(111)", "precursor": "Ni(CO)4", "co_reactants": ["(CH3)3CNH2"], "about": "A calculated cycle of thermal atomic layer deposition (ALD), in growth on one face of the film itself, so it says nothing of nucleation on another material. Its values are calculated, and use a measurement only where they say so. The precursor and the process may never have been tried, and volatility wasn't calculated. * marks an adsorbed species, (g) a gas and (s) a solid. Formulas show which atoms are joined, and no multiple bonds.", "caveat": "In rev-vdW-DF2's tests of this slab with Cl, CO and an adatom, a finer k-mesh than the energies' moved an energy of adsorption by up to 0.01 eV (0.8%), a wider cell (where the site was the same) by 0.007 eV (0.4%), and more held layers by 0.01 eV (0.6%), where the percentages are of those energies' mean size. r²SCAN+rVV10 makes the clean slab a stronger magnet than rev-vdW-DF2 does (0.81 μB an atom against 0.65), and can stand apart on it: counted from CH₄ and H₂, it puts a C atom 0.48 eV higher, against at most 0.13 on the pure metals without spin.", "series": ["Thermal ALD on Ni(111) with (CH3)3CNH2, in which the metal's precursor changes", "Thermal ALD on Ni(111) from Ni(CO)4, in which the co-reactant changes", "Thermal ALD from Ni(CO)4 and (CH3)3CNH2, in which the film or its face changes"], "conditions": "Ni(CO)4 at 10 Pa for 2 s, then (CH3)3CNH2 at 100 Pa for 10 s, each followed by 5 s in vacuum.", "method": {"slab": "The slab was cut from the crystal at rev-vdW-DF2's lattice (a = 3.497 Å), and is 6.1 Å thick, with its lowest 50% of atoms held. It's a magnet in rev-vdW-DF2, with up to 0.7 μB on an atom, and the learned potentials that proposed its structures take no spin.", "dft": "Plane-wave PAW DFT in our DFT code. Each adsorbed fragment and each step was calculated alone on a slab about 11 to 14 Å wide. Learned potentials proposed poses and paths, and rev-vdW-DF2 gave the structures and the adsorbates' harmonic vibrations. r²SCAN+rVV10, optB88-vdW and RPBE are single points on those. optB88-vdW is close kin to rev-vdW-DF2, so their agreement shows little. RPBE has no dispersion, and can leave a molecule unbound on those structures, which acts as a false barrier to its landing, so its kinetics means little for bulky precursors.", "network": "The steps were listed by rule: the loss of each ligand, the scissions of small fragments, chosen transfers of H and of ligands, and the ways to volatile products. A step outside that list may be faster. A metal complex or silane that any of our cycles doses is taken only in the pose in which it lands, even where a step makes it on the face. Some have a form that is lower by 0.2 to about 2 eV, so such a step can be far too slow. A larger ligand breaks down only by the one or two routes that a rough search with the learned potential PET-MAD found easiest, and takes H in one order. That choice matters: for one Ru precursor, adding other cycles' carbon fragments cut the growth 7 to 600 times, and the precursor's own deposition thousands of times.", "rates": "Harmonic transition-state theory, on the adsorbates' own modes less a saddle's lowest, with those under 50 cm⁻¹ raised to that, and ideal gases with their full entropy. There's no tunnelling, and equivalent paths count once. Diffusion and a molecule's landing in its adsorbed state are assumed to have no barrier. An atom joins or leaves a solid, with no barrier, as a bare adatom. On a flat face a lone one usually lies well above the solid, so the last ligand may leave more easily at a real step or island. A metal atom can also do so with one of the face's O, as at a kink, and in a further run with one halogen. Either can give etching, which may or may not be real. Where DFT's layers of a compound film's own elements, or of Al or Zn, gather into islands, atoms also pass straight between those and the solids, which can speed etching as well as growth, though a step's values are a lone adatom's. Other atoms first have to leave theirs.", "simulation": "Our own mean-field rate equations, with 15 sites a nm² and nothing fitted to measurements, ran from the clean face for up to 100 cycles. Residues can go on building up for thousands, so even a growth that isn't marked as still changing may later fall, or stop. By-products never return, one with a metal, Si or B but no C or H leaves no faster than its vapour pressure in that functional allows (where it isn't also a reactant, and the calculated solids and 100 Pa of O2 can make it up; RPBE's is often many powers of ten above the others', and can give false etching), and the face keeps its structure. In a cycle, residues stay on top and block the face, and a solid that their chemical potentials favour is only noted. The precursor was also run by itself, on the steps that all its cycles on this face share, and once more with its metal's carbides, nitrides, oxides and phosphides free to grow and one atomic layer of the film within reach. Any carbon of its own can also become graphite, with no barrier, in a third such run, and in no other. In those three its own O, and its N except on a nitride, are crowded as its other fragments are. No other solid has a surface of its own, so the model can miss the growth of an oxide that ends a real window. The cycles ended sooner only where they repeated exactly, or were very slow to integrate. Any others are marked as still changing if their deposit varied by over 5% plus 0.005 atoms a nm² in the last 30, unless they swing. A swing's mean can depend on the time steps. Bare foreign adatoms that are under 1e-20 a site name no solid, unless the face also holds islands of them, or bare carbon chains.", "crowding": "A fragment's binding weakens as in DFT's layers of it, or of one with the same two or more atoms other than H, and steeply beyond the densest, which a small cell can make too sharp for a large ligand. Any other, and NH3, is raised by the layer's spreading pressure times its van der Waals footprint, and if it's volatile by at most its binding. Any attraction in DFT's layers is left out, unless single atoms gather into islands. A gas with a calculated vapour pressure counts as volatile above 1e-4 Pa, a sharp switch that can itself start or stop the growth. Only this cycle's own layers lend their curves, so another cycle on this face may crowd the same fragment differently. A molecule that may lie on top of the layer takes almost no room, so one that evaporates slowly can pile up past a layer. A metal complex's saddle is raised as its reactants are, and any other by the mean of its two sides. There are no hydrogen bonds between unlike species, so NH3 and H2O are hindered too much. In 5678 of our rev-vdW-DF2 calculations of a fragment or a saddle in a layer of another, made after this rule was chosen, the mean rise was 0.52 eV, and 0.80 eV by this rule, whose mean error was 0.50 eV (77% of the rises' mean size). 40% of those layers were of O, CO, Cl or F, and 75% on pure metals. A full layer can jam, since a step's products need their whole size in it, which can give a false lack of growth. Growth can be very sensitive to those sizes: making one residue 7% smaller cut one cycle's a hundredfold, and giving fragments that differ only in H their own sizes, in place of one, moved some onsets by over 200 K, in several functionals alike. The model also assumes that H crowds only H, that bare metal atoms crowd only each other, that a co-reactant's own O, N, halogen, Si, B, Al or Zn species crowd only each other (but for O beside a halide or oxide precursor), and that all the rest crowd each other. In DFT's layers those groups do crowd each other. The assumption stands in for a real layer's defects and for reactions on top of it, so the groups' amounts can add up to more than a real face holds. One further run has a single group. Where a layer was calculated in two cells, and its lone fragment binds more strongly in the wider one than in the narrower, that gain is left out, as is any smaller repulsion."}, "checks_against_measurements": ["This model missed our pass mark against published processes (70% of each outcome right, and temperatures within 50 K, better than guessing their median and 75% in order). So did an earlier version, whose cases guided its changes. It ran at its own doses, on flat faces, and is fitted to no case, but wasn't built blind to any. Growth counted, self-limited or not, at any temperature that the paper tried, unless one foreign solid stayed favoured. The figures are rev-vdW-DF2's. Its new cases are too few for a pass. Of 6 processes that grew the metal, it grew it in 3, but all of those are just old cases with one more dose. In 6 that grew an oxide or a nitride, it grew no metal, but nothing else either. For 7 precursors, its temperatures of decomposition were a mean 219 K from the published ones (42% of the absolute temperature; +162 K with its sign), or 120 K (23%; +40 K) if their carbon can become graphite, against 85 K for guessing their median. Many of the published ones are only upper bounds, and one is disputed. On the old cases, which are no test of the changes, it grew the metal in 19 of the 24 that did (RPBE in 4, and rev-vdW-DF2 in 2 if every adsorbate crowds every other), and wrongly in 3 of the 11 that didn't. It was off by 78 K (16%; +58 K) in 18 lowest reported temperatures of growth, against 47 K for guessing, and by 267 K (50%; +255 K) in 8 of decomposition, or 126 K (24%; +37 K) with graphite, against 86 K. Temperatures outside 50 to 650 °C count as those ends, and without graphite 9 of the 15 precursors didn't decompose below 650 °C. Most of the processes that grew the metal burn the ligands of Ru, Rh or Ir, and none confirms the model's growth from a chloride, or of a silicide or an aluminide.", "The model also missed our pass mark on published processes for Co, Cu, Ni, Pt, W and four nitrides, with no silicide or aluminide among them. They were listed beforehand, but the model was then changed after runs on closely related cycles, and a few weren't calculated. In rev-vdW-DF2 it grew the metal in 13 of 15 that did (7 if every adsorbate crowds every other, and 4 in RPBE), though two of those were only a Cu precursor's own decomposition. The count stayed at 13 until more of nitrogen's steps were added, which made it 14, but that came after these results had been seen, so the gain is no test. It grew the metal in just 2 of 12 more that had been set aside as poorer tests. It grew a conducting nitride in 2 of 10 that did, and only from 450 °C. Of 28 that gave an oxide, another nitride or nothing, it wrongly grew the conductor in 11 (4 with that crowding), and nothing in 14. With O₂ or O₃ as the only co-reactant, all 12 processes of Co, Cu, Ni and W really gave oxides, but it gave the metal in 7. It was off by a mean 122 K (23% of the absolute temperature; +89 K with its sign) in 11 lowest reported temperatures of growth, most of all on the nitrides, against 79 K for guessing their median. In 11 temperatures of decomposition, many only bounds and none on Cu or Ni, it was off by 264 K (51%; +264 K), or 135 K (26%; +84 K) with graphite, against 66 K. Those figures count as 650 °C the 2 that didn't grow below that, and the 7 that didn't decompose (1 with graphite).", "Against the tabulated enthalpies of 26 whole reactions of 12 precursors (halides, carbonyls and RuO₄), for each molecule of precursor, the mean absolute error was 1.57 eV (47% of the mean size) in rev-vdW-DF2, 1.59 (47%) in r²SCAN+rVV10, 1.94 (57%) in optB88-vdW and 1.76 (52%) in RPBE. Every one was too far uphill in every method, so the methods' spread doesn't show this error. VASP repeated three of them in all but RPBE, and was a further 0.05 to 0.36 eV uphill (2% to 13% of the error). In rev-vdW-DF2, 93 differences between them of over 0.3 eV (5.1 on average) were 15% off, and 95% had the right sign. So rev-vdW-DF2 missed our pass mark (0.5 eV and 15%). For 3 that burn two precursors' ligands, the mean absolute error was 5.53 eV (8.9% of the mean size) in rev-vdW-DF2, 4.46 (7.1%) in r²SCAN+rVV10, 5.67 (9.1%) in optB88-vdW and 4.88 (7.8%) in RPBE. So rev-vdW-DF2 missed our pass mark (the same).", "Against 15 barriers of small molecules on Ru, Rh, Ir and NiAl, derived from measurements (three are those of functionals that match molecular beams, one of them RPBE), the mean absolute error was 0.41 eV (46% of the mean size) in rev-vdW-DF2, 0.50 (55%) in r²SCAN+rVV10, 0.35 (39%) in optB88-vdW and 0.16 (18%) in RPBE. On average rev-vdW-DF2 put the 7 from the gas 0.56 eV (77%) too low, the 5 splittings on the surface 0.29 eV (31%) too low and the 3 recombinations 0.28 eV (22%) too high. In rev-vdW-DF2, 29 differences between them of over 0.2 eV (0.87 on average) were 58% off, and 86% had the right sign. So rev-vdW-DF2 missed our pass mark (0.2 eV and 25%, with differences under 50% off and 85% right in sign). RPBE met it. Trends between faces are barely tested. No measured case had a halogen, a precursor or a large ligand, or was on Mo or a silicide.", "Against 9 binding energies of H, O and small molecules on Ru, Rh and Ir, derived from measurements, the mean absolute error was 0.33 eV (29% of the mean size) in rev-vdW-DF2, 0.49 (43%) in r²SCAN+rVV10, 0.33 (29%) in optB88-vdW and 0.29 (25%) in RPBE. In rev-vdW-DF2, all of them were too strong. RPBE's error is mostly that of NH₃ and two alkanes, which it binds too weakly or not at all. In rev-vdW-DF2, 7 differences between them of over 0.2 eV (0.61 on average) were 25% off, and 100% had the right sign. So rev-vdW-DF2 missed our pass mark (0.2 eV and 25%, with differences under 50% off and 85% right in sign). Trends between faces are barely tested. No measured case had a halogen, a precursor or a large ligand, or was on Mo or a compound."], "this_network": {"fragments": 81, "steps": {"with a saddle": 130, "with no saddle on their lowest proposed path": 2}, "layers": 16}, "how_steps_are_given": "Each functional's list is the reaction energy and the barrier (electronic, in eV), and log10 of the rate constant per second at 200, 300 and 400 °C. All are for the bare face, and count from reactants that lie apart, so crowding changes them. A rate is the constant times each reactant's coverage, and a landing's is for one site at its dose's pressure. The bonds and the prefactor are rev-vdW-DF2's, and the prefactor goes with the electronic barrier at 300 °C. The lists of fastest steps rank only scissions, chosen transfers and desorption, and not additions or most other reverse steps, which may be faster.", "cycle": {"simulation": "rev-vdW-DF2's at 75 °C", "outcome": "unlimited growth, with solid C favoured", "its last cycle's balance for each Ni atom, to two figures, without traces but with side reactions, which an endless supply of gas can make huge": "Ni(CO)4(g) → Ni(s) + 4 CO(g)", "route": "One closed route along that cycle's net flows, for one unit of Ni. Others run beside it, so its net reaction needn't be the balance. On balance this route takes up no (CH3)3CNH2.", "net": {"reaction": "Ni(CO)4(g) → Ni(s) + 4 CO(g)", "electronic energy, and free energy at 200, 300 and 400 °C with each gas at 1 bar, in eV": {"rev-vdW-DF2": [2.85, 0.69, 0.28, -0.12], "r²SCAN+rVV10": [2.96, 0.81, 0.4, 0.0], "optB88-vdW": [2.76, 0.6, 0.19, -0.21], "RPBE": [2.65, 0.5, 0.09, -0.31]}, "agreement": "The functionals agree on the sign at 300 °C, where they differ by up to 0.31 eV, or 129% of its mean size.", "by_other_methods": {"about": "Enthalpy at 298 K, partly from measurement. The gases and the solid's free atoms are in each method, in Gaussians, with rev-vdW-DF2's vibrations. The atoms condense by their elements' measured enthalpies of sublimation (CRC Handbook, 2000), and a compound forms from its elements in rev-vdW-DF2. It has no spin–orbit coupling, whose lowering of a heavy atom would put deposition further downhill. No rate or simulation uses it. Against the tabulated enthalpies of 12 reductions of gaseous halides and oxides by H₂, the mean absolute error was 0.46 eV (20% of the mean size) in ωB97M-V, 0.55 (23%) in ωB97M(2) and 0.35 (15%) in CCSD(T). So ωB97M-V missed our pass mark (0.5 eV and 15%). On the 26 reactions by which the slabs' methods were checked, the mean absolute error was 0.72 eV (21% of the mean size) in ωB97M-V, 0.85 (25%) in ωB97M(2) and 0.32 (9.4%) in CCSD(T). On the 3 that burn ligands, the mean absolute error was 1.68 eV (2.7% of the mean size) in ωB97M-V, 1.68 (2.7%) in ωB97M(2) and 0.32 (2.1%) in CCSD(T) (on the 1 that gave a value). No scored case had Rh or Ir. The double hybrid ωB97M(2) can break down on Ni and Co complexes: it gives 4.0 eV for Ni(CO)4 → Ni + 4 CO, over twice CCSD(T)'s 1.9. No scored case had Co.", "enthalpy_at_25_°C_eV": {"CCSD(T)": 1.86, "ωB97M-V": 0.74, "ωB97M(2)": 4.01}}}, "doses": [{"dose": "Ni(CO)4", "sum": "Ni(CO)4(g) → Ni(s) + 4 CO(g)", "steps": [{"step": "Ni(CO)4(g) → Ni(CO)4*", "rev-vdW-DF2": [-2.75, 0.0, 3.8, 3.7, 3.7], "r²SCAN+rVV10": [-3.07, 0.0, 3.8, 3.7, 3.7], "optB88-vdW": [-2.69, 0.0, 3.8, 3.7, 3.7], "RPBE": [-1.13, 0.0, 3.8, 3.7, 3.7]}, {"step": "Ni(CO)4* → Ni(CO)3* + CO*", "note": "Its lowest proposed path had no saddle. Any further barrier is the height of a pose on that path over the lowest one.", "rev-vdW-DF2": [-1.15, 0.0, 13.0, 13.1, 13.1], "r²SCAN+rVV10": [-1.12, 0.0, 13.0, 13.1, 13.1], "optB88-vdW": [-1.01, 0.0, 13.0, 12.9, 12.7], "RPBE": [-0.65, 0.03, 11.1, 11.1, 11.1], "log10_prefactor": 13.1}, {"step": "Ni(CO)3* → Ni(CO)2* + CO*", "note": "Its lowest proposed path had no saddle. Any further barrier is the height of a pose on that path over the lowest one.", "rev-vdW-DF2": [-0.18, 0.0, 13.0, 13.1, 13.1], "r²SCAN+rVV10": [0.09, 0.09, 11.8, 12.0, 12.2], "optB88-vdW": [-0.14, 0.0, 13.0, 13.1, 13.1], "RPBE": [-0.3, 0.0, 13.0, 13.1, 13.1], "log10_prefactor": 13.1}, {"step": "Ni(CO)2* → Ni(CO)* + CO*", "rev-vdW-DF2": [0.11, 0.24, 9.8, 10.3, 10.6], "r²SCAN+rVV10": [0.1, 0.2, 10.2, 10.6, 10.9], "optB88-vdW": [0.04, 0.17, 10.5, 10.8, 11.1], "RPBE": [0.01, 0.18, 10.4, 10.8, 11.0], "bonds_at_the_saddle": "Ni–O 3.23 Å", "log10_prefactor": 12.4}, {"step": "Ni(CO)* → Ni* + CO*", "rev-vdW-DF2": [-0.03, 0.09, 11.7, 11.9, 12.0], "r²SCAN+rVV10": [0.11, 0.16, 11.0, 11.3, 11.5], "optB88-vdW": [-0.06, 0.06, 12.0, 12.1, 12.2], "RPBE": [-0.14, 0.01, 12.6, 12.6, 12.6], "bonds_at_the_saddle": "Ni–C 2.98 Å", "log10_prefactor": 12.7}, {"step": "CO* → CO(g)", "times": "4", "rev-vdW-DF2": [2.01, 2.01, -4.7, -1.1, 1.4], "r²SCAN+rVV10": [2.03, 2.03, -4.9, -1.3, 1.2], "optB88-vdW": [1.93, 1.93, -3.9, -0.4, 2.0], "RPBE": [1.48, 1.48, 1.0, 3.6, 5.4], "log10_prefactor": 16.5}, {"step": "Ni* → Ni(s)", "reaction_energy_eV": {"rev-vdW-DF2": -1.17, "r²SCAN+rVV10": -1.26, "optB88-vdW": -1.11, "RPBE": -1.05}}]}]}, "competing_reactions": {"fastest_steps_of_each_reactant_and_ligand": {"Ni(CO)4*": [{"step": "Ni(CO)4* → Ni(CO)3* + CO*", "values": "as above"}, {"step": "Ni(CO)4* → Ni(CO)4(g)", "rev-vdW-DF2": [2.75, 2.75, -11.8, -6.8, -3.3], "r²SCAN+rVV10": [3.07, 3.07, -15.1, -9.6, -5.7], "optB88-vdW": [2.69, 2.69, -11.1, -6.2, -2.8], "RPBE": [1.13, 1.13, 5.5, 7.5, 8.9], "log10_prefactor": 17.4}], "(CH3)3CNH2*": [{"step": "(CH3)3CNH2* → (CH3)3CNH2(g)", "rev-vdW-DF2": [1.24, 1.24, 4.8, 7.0, 8.4], "r²SCAN+rVV10": [1.36, 1.36, 3.5, 5.9, 7.5], "optB88-vdW": [1.33, 1.33, 3.9, 6.2, 7.8], "RPBE": [0.2, 0.2, 13.0, 13.1, 13.1], "log10_prefactor": 17.8}, {"step": "(CH3)3CNH2* → CH3C(CH2)(CH3)NH2* + H*", "rev-vdW-DF2": [0.15, 0.78, 5.6, 6.7, 7.6], "r²SCAN+rVV10": [0.03, 0.8, 5.4, 6.6, 7.5], "optB88-vdW": [0.28, 0.89, 4.5, 5.8, 6.8], "RPBE": [0.58, 1.09, 2.3, 4.0, 5.3], "bonds_at_the_saddle": "C–H 1.57 Å", "log10_prefactor": 13.6}], "CO*": [{"step": "CO* → CO(g)", "values": "as above"}, {"step": "CO* → C* + O*", "rev-vdW-DF2": [1.17, 2.83, -17.4, -12.2, -8.6], "r²SCAN+rVV10": [1.05, 2.79, -17.0, -11.9, -8.3], "optB88-vdW": [1.19, 2.84, -17.6, -12.3, -8.7], "RPBE": [1.51, 3.11, -20.4, -14.7, -10.7], "bonds_at_the_saddle": "C–O 1.83 Å", "log10_prefactor": 12.7}]}, "the_precursor_alone": {"about": "One dose and purge of the precursor on the clean face at 400 °C, in rev-vdW-DF2's simulation.", "gases_given_off_less_taken_up_per_nm2": {"CO(g)": 620000, "Ni(CO)4(g)": -160000}, "left_on_each_nm2": {}, "one_of_its_routes": "Ni(CO)4(g) → Ni(s) + 4 CO(g)", "steps": [{"step": "Ni(CO)4(g) → Ni(CO)4*", "values": "as above"}, {"step": "Ni(CO)4* → Ni(CO)3* + CO*", "values": "as above"}, {"step": "Ni(CO)3* → Ni(CO)2* + CO*", "values": "as above"}, {"step": "Ni(CO)2* → Ni(CO)* + CO*", "values": "as above"}, {"step": "Ni(CO)* → Ni* + CO*", "values": "as above"}, {"step": "CO* → CO(g)", "times": "4", "values": "as above"}, {"step": "Ni* → Ni(s)", "values": "as above"}]}, "by_thermodynamics": {"about": "Each reactant's most favourable overall reaction by itself or with the film, whatever its rate, among the calculated solids and this network's gases, by rev-vdW-DF2's free energy at 300 °C.", "Ni(CO)4": {"reaction": "Ni(CO)4(g) → Ni(s) + 2 C(s) + 2 CO2(g)", "electronic energy, and free energy at 200, 300 and 400 °C with each gas at 1 bar, in eV": {"rev-vdW-DF2": [-2.22, -2.36, -2.4, -2.44], "r²SCAN+rVV10": [-2.35, -2.49, -2.53, -2.57], "optB88-vdW": [-2.1, -2.24, -2.28, -2.31], "RPBE": [-1.62, -1.76, -1.8, -1.84]}, "agreement": "The functionals agree on the sign at 300 °C, where they differ by up to 0.73 eV, or 32% of its mean size."}, "(CH3)3CNH2": {"reaction": "(CH3)3CNH2(g) → 5/4 C(s) + 1/2 N2(g) + 11/4 CH4(g)", "electronic energy, and free energy at 200, 300 and 400 °C with each gas at 1 bar, in eV": {"rev-vdW-DF2": [-0.53, -2.19, -2.48, -2.77], "r²SCAN+rVV10": [-0.49, -2.15, -2.44, -2.73], "optB88-vdW": [-0.62, -2.29, -2.58, -2.87], "RPBE": [-0.92, -2.58, -2.88, -3.17]}, "agreement": "The functionals agree on the sign at 300 °C, where they differ by up to 0.44 eV, or 17% of its mean size."}}, "decomposition_in_the_gas": {"method": "Single points in Gaussian bases in our DFT code, on PBE0-D3(BJ) structures, for the single steps that a search with the learned potential OrbMol-v2 found likeliest. Saddles have transition-state theory's rates, and bonds that break without one a ceiling, from rejoining at every collision. The rates are for 10 Pa of the vapour in 100 Pa of N2, and are forward ones alone, so less is lost where the products rejoin. Surfaces, chains and routes of several steps aren't counted, and can be far faster. Against 5 measured rates of silanes' and aluminium alkyls' eliminations at high pressure, the rates were off by a mean factor of 18.1 in ωB97M-V, 19.8 in PBE0-D3(BJ) and 86.0 in r²SCAN-D4. As free-energy barriers, in ωB97M-V, 8 differences between them of over 0.2 eV (0.68 on average) were 29% off, and 100% had the right sign. So ωB97M-V missed our pass mark (tenfold, with differences under 50% off and 85% right in sign). No transition metal's rate was checked, nor the slowing at low pressure. These rates aren't in the simulation.", "Ni(CO)4": {"fastest_at_400_°C": "Ni(CO)4 → Ni(CO)3 + CO", "doubts": ["Some of these results are doubtful; see the notes after them."], "log10 of a ceiling on the calculated channels' forward rate per second at 200, 300 and 400 °C": {"ωB97M-V": [4.4, 5.4, 6.0], "PBE0-D3(BJ)": [3.4, 4.7, 5.5], "r²SCAN-D4": [1.8, 3.6, 4.7], "ωB97M(2)": [0.3, 2.5, 3.9], "CCSD(T)": [2.6, 4.2, 5.1]}, "notes_on_the_results": {"doubts": ["ωB97M-V's energy of Ni(CO)4 → Ni(CO)3 + CO is 29 kJ/mol below CCSD(T)'s 131 (both electronic), so the main value is unsure."]}}, "(CH3)3CNH2": {"fastest_at_400_°C": "(CH3)3CNH2 → CH3C(CH3)NH2 + CH3", "log10 of a ceiling on the calculated channels' forward rate per second at 200, 300 and 400 °C": {"ωB97M-V": [-17.9, -11.6, -7.0], "PBE0-D3(BJ)": [-16.1, -9.9, -5.6], "r²SCAN-D4": [-13.8, -7.9, -3.9], "ωB97M(2)": [-18.6, -12.3, -7.6], "CCSD(T)": [-18.3, -11.8, -7.1]}}}}, "simulated_growth": {"about": "Simulated every 25 °C. Growth is the metal's atoms a nm² in the last cycle, and counts from 0.15. It's unlimited, as in chemical vapour deposition, if it's over 30 or if a dose of the precursor by itself still deposits over a quarter as much after 200 to 1,900 s of it, on the shared steps, which lack any traps or routes that this cycle's add. That deposit may then still be changing, by tenfold or more. What one reactant deposits otherwise is named at about that share, and etching is a net loss of the metal. Such rates assume an endless supply of gas. Self-limited growth needn't be saturated, since the cycle may clear the residues that stop a reactant by itself. A window is where growth is self-limited, the metal's share of the deposit is within 9 at.% of the film's, the precursor doesn't go on depositing with its residues, and no foreign solid is named. One is named only if it's favoured at the end of every dose (in unlimited growth, of the precursor's), among the elements and the incomplete set of compounds, nearly all binary, that were calculated. The face also has to hold over one atom a nm² of each of its foreign elements, even if only in whole ligands, so a solid may be favoured within a window too. Of several, the one that gains most for each of its atoms is named, though another may be more stable. All four functionals put every checked deposition from a halide, a carbonyl or RuO4 too far uphill, by about half of its enthalpy's mean size, so a lack of growth, or etching, may be false even where they agree.", "doubt": "With no Hubbard U, rev-vdW-DF2 forms NiO from its elements with a static energy of -1.50 eV, 40% less in size than r²SCAN+rVV10's -2.51, so it may miss an oxide. The precursor's carbon has no sink in the model's main runs, so any that stays shuts the face, and limits the growth by assumption. A lack of deposition by the precursor alone, or a window's upper end, is therefore no sign that it's stable. In the other limit, if its carbon can also become graphite with no barrier, which may be too easy, the precursor alone first goes on depositing at 75 °C in rev-vdW-DF2. Only bare C atoms and chains become graphite, so any other fragments can jam the face, and delay that by over 100 K.", "rev-vdW-DF2": {"outcomes": {"50 °C": "no growth of Ni", "75 to 650 °C": "unlimited growth, with solid C favoured"}, "°C": [100, 150, 200, 250, 300, 350, 400], "Ni in a cycle": [3.4, 99, 180, 1600, 10000, 37000, 65000], "Ni from the precursor alone, with no sink for its carbon": [3.4, 130, 2200, 22000, 120000, 160000, 160000], "Ni from the precursor alone, if its residues can form solids, and its carbon graphite, with no barrier": [3.4, 130, 2200, 22000, 120000, 160000, 160000], "still_changing_in_the_last_cycle": "150 to 175 and 375 to 650 °C", "C left in broken ligands by its first dose": [0, 0, 0, 0, 0, 0, 0], "at_50_°C_where_the_cycles_give_no_growth": {"left_on_each_nm2": {"CO*": 9.5}, "most_limiting_step": "CO* → CO(g), in the dose and purge of Ni(CO)4. Its barrier on the bare face is 2.01 eV. Made ten times faster both ways, it raises the growth a few cycles later from 0.029 to 0.2, the most of 3 tried that pile up no residue. Over the last 20 of 200 more cycles the mean growth is 0.2 with that haste, and 0.029 without."}}, "r²SCAN+rVV10": {"outcomes": {"50 °C": "no growth of Ni, with solid C favoured", "75 to 650 °C": "unlimited growth, with solid C favoured"}, "°C": [100, 150, 200, 250, 300, 350, 400], "Ni in a cycle": [0.99, 35, 420, 1800, 9900, 32000, 75000], "Ni from the precursor alone, with no sink for its carbon": [1.3, 44, 870, 9500, 64000, 160000, 160000], "Ni from the precursor alone, if its residues can form solids, and its carbon graphite, with no barrier": [1.3, 44, 870, 9500, 64000, 160000, 160000], "still_changing_in_the_last_cycle": "150 to 175, 250, 375 to 450 and 575 to 650 °C", "C left in broken ligands by its first dose": [0, 0, 0, 0, 0, 0, 0], "at_50_°C_where_the_cycles_give_no_growth": {"left_on_each_nm2": {"CO*": 9.5}, "most_limiting_step": "CO* → CO(g), in the dose and purge of Ni(CO)4. Its barrier on the bare face is 2.03 eV. Made ten times faster both ways, it raises the growth a few cycles later from 0.027 to 0.17, the most of 3 tried that pile up no residue. Over the last 20 of 200 more cycles the mean growth is 0.15 with that haste, and 0.027 without."}}, "optB88-vdW": {"outcomes": {"50 °C": "no growth of Ni, with solid C favoured", "75 to 650 °C": "unlimited growth, with solid C favoured"}, "°C": [100, 150, 200, 250, 300, 350, 400], "Ni in a cycle": [10, 130, 390, 3200, 19000, 55000, 81000], "Ni from the precursor alone, with no sink for its carbon": [10, 350, 5400, 47000, 160000, 160000, 160000], "Ni from the precursor alone, if its residues can form solids, and its carbon graphite, with no barrier": [10, 350, 5400, 47000, 160000, 160000, 160000], "still_changing_in_the_last_cycle": "150 and 350 to 650 °C", "C left in broken ligands by its first dose": [0, 0, 0, 0, 0, 0, 0], "at_50_°C_where_the_cycles_give_no_growth": {"left_on_each_nm2": {"CO*": 9.5}, "most_limiting_step": "CO* → CO(g), in the dose and purge of Ni(CO)4. Its barrier on the bare face is 1.93 eV. Made ten times faster both ways, it raises the growth a few cycles later from 0.11 to 0.73, the most of 4 tried that pile up no residue. Over the last 20 of 200 more cycles the mean growth is 0.73 with that haste, and 0.11 without."}}, "RPBE": {"outcomes": {"50 to 100 °C": "unlimited growth", "125 to 400 °C": "unlimited growth, with solid C favoured", "425 to 575 °C": "unlimited growth", "600 to 650 °C": "unlimited growth, with solid C favoured"}, "°C": [100, 150, 200, 250, 300, 350, 400], "Ni in a cycle": [740, 12000, 80000, 170000, 170000, 160000, 160000], "Ni from the precursor alone, with no sink for its carbon": [740, 12000, 80000, 170000, 170000, 160000, 160000], "Ni from the precursor alone, if its residues can form solids, and its carbon graphite, with no barrier": [740, 12000, 80000, 170000, 170000, 160000, 160000], "C left in broken ligands by its first dose": [0, 0, 0, 0, 0, 0, 0]}, "rev-vdW-DF2, if every adsorbate crowds every other": {"50 °C": "no growth of Ni", "75 °C": "unlimited growth", "100 to 650 °C": "unlimited growth, with solid C favoured"}}, "one_simulated_cycle": {"about": "Cycle 93 of rev-vdW-DF2's simulation at 75 °C, on each nm². Only the largest amounts are given.", "doses": [{"dose": "Ni(CO)4", "gases_given_off_less_taken_up": {"CO(g)": 1.5, "Ni(CO)4(g)": -0.38}, "left_after_its_purge": {"CO*": 9.5}}, {"dose": "(CH3)3CNH2", "gases_given_off_less_taken_up": {}, "left_after_its_purge": {"CO*": 9.5}}]}, "simulated_window_up_to_400_°C": {"rev-vdW-DF2": "none", "r²SCAN+rVV10": "none", "optB88-vdW": "none", "RPBE": "none", "agreement": "No functional has one.", "rev-vdW-DF2, if every adsorbate crowds every other": "none"}}